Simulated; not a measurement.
{"fragment": "Mo(NH3)(PF3)3", "formula": "MoP3H3NF9", "face": "β-Mo₂N(001)", "about": "Part of a network of reactions for the thermal atomic layer deposition of Mo2N on itself. The slab was cut from the crystal at rev-vdW-DF2's lattice (a = 4.244, c = 7.987 Å), and is 10.3 Å thick, with its lowest 67% of atoms held and Mo and N outermost. In rev-vdW-DF2 it had the lowest surface energy of 12 endings with the film's own formula, of 8 low-index faces that aren't polar, each in its smallest cell. In rev-vdW-DF2's tests of this slab with Cl, CO and an adatom, a finer k-mesh than the energies' moved an energy of adsorption by up to 0.03 eV (1.3%), a wider cell (where the site was the same) by 0.01 eV (0.4%), and more held layers by 0.01 eV (0.6%), where the percentages are of those energies' mean size. In rev-vdW-DF2 3.5% of the bulk crystal's phonon modes are imaginary, down to 125i cm⁻¹, so it may distort, though this slab didn't. By that functional's static energies this ending would take up more N wherever the film is stable, so a lone fragment here binds to a face that would probably be partly covered. Vibrations are taken on a rigid slab, so by the reduced mass the stretch of a bond to one of its N, other than H's, can be a quarter or more too low. The film is taken to be this form of the crystal, though it may grow in another, or be amorphous.", "method": "Plane-wave PAW DFT. rev-vdW-DF2 made the structures and vibrations, from starts that learned potentials proposed, and r²SCAN+rVV10, optB88-vdW and RPBE are single points on those structures. optB88-vdW is close kin to rev-vdW-DF2, so their agreement shows little, and RPBE has no dispersion, so it binds large fragments too weakly. A star marks what is adsorbed. Each fragment is alone in its cell on a clean face, where a film that grows is crowded and rough. Energies are electronic, with no zero-point energy unless they say so. The slab is Mo108N54, with its lowest 108 atoms held, in a cell of 1.62 nm² by 27.5 Å, with a dipole correction. Its k-mesh is 2×2 shifted for structures and 2×2 shifted for energies, which are extrapolated from a Gaussian smearing of 0.2 eV. Each energy had a search for lower electronic states. rev-vdW-DF2's also tested for a magnet, and the other methods have spin only where it found one. Free molecules and solids were relaxed in rev-vdW-DF2 too, in cells and meshes of their own, and each method has one cutoff for them and the slab. Atoms count as bonded within 1.22 times the sum of their covalent radii plus 0.1 Å, and hollows of different stacking aren't told apart. Wavenumbers are with the slab held still, so by the reduced mass the stretch of a bond to one of its atoms is too low, by up to about half where that atom is much the lighter.", "search": "The learned potential PET-MAD relaxed 112 starts, which were made by docking it at random sites. It then tried 96 changes to the lowest. Another learned potential relaxed 144 more starts. DFT relaxed 5 of the proposed structures. Its state came from none of those searches' starts, but from a second search or a saddle's descent.", "known_errors": ["Against 9 binding energies of H, O and small molecules on Ru, Rh and Ir, derived from measurements, the mean absolute error was 0.33 eV (29% of the mean size) in rev-vdW-DF2, 0.49 (43%) in r²SCAN+rVV10, 0.33 (29%) in optB88-vdW and 0.29 (25%) in RPBE. In rev-vdW-DF2, all of them were too strong. RPBE's error is mostly that of NH₃ and two alkanes, which it binds too weakly or not at all. In rev-vdW-DF2, 7 differences between them of over 0.2 eV (0.61 on average) were 25% off, and 100% had the right sign. So rev-vdW-DF2 missed our pass mark (0.2 eV and 25%, with differences under 50% off and 85% right in sign). Trends between faces are barely tested. No measured case had a halogen, a precursor or a large ligand, or was on Mo or a compound.", "In all 26 whole reactions that were checked against tabulated enthalpies (of metal halides, carbonyls and RuO₄), all four methods put the way from the gaseous precursor to the film too far uphill, by a mean 1.6 to 1.9 eV a molecule (47% to 57% of the mean size). Their spread doesn't show this error, and how it's shared among the steps is unknown.", "A random 75 early fragments were searched again, about three times as hard and from another seed. In rev-vdW-DF2 that found a state over 0.1 eV lower (3% of a mean formation energy) in 6 of them, by at most 0.8 eV. The larger ones among them had had about 50 to 65 starts on PET-MAD, where later ones have 112."], "first_starts_that_became_something_else_on_PET-MAD": {"Mo(NH3)(PF2)(PF3)2* + F*": 12, "Mo(NH3)(PF2)(PF)(PF3)* + 3 F*": 9, "Mo(NH3)(PF2)2(PF3)* + 2 F*": 8, "Mo(NH3)(PF2)2F(PF3)* + F*": 7, "others": 56}, "formation_energy_eV": {"reaction": "Mo(solid) + 9 HF(g) + 3 PH3(g) + NH3(g) → Mo(NH3)(PF3)3* + 9 H2(g)", "rev-vdW-DF2": -8.02, "r²SCAN+rVV10": -9.12, "optB88-vdW": -8.63, "RPBE": -4.33, "range": "4.79 eV, 64% of their mean size (1.10 eV without RPBE)", "signs": "agree"}, "in_rev-vdW-DF2": {"bonded": "Mo to 4 Mo; F to 1 Mo (×2); P to 1 Mo", "bonds_to_the_slab_Å": {"Mo1–Mo(s)": [2.78, 2.92, 2.92, 3.29], "F10–Mo(s)": [2.32], "P11–Mo(s)": [2.68], "F12–Mo(s)": [2.32]}, "own_bonds_Å": {"Mo1–P3": 2.31, "F2–P3": 1.61, "P3–F4": 1.6, "P3–F5": 1.61, "Mo1–P7": 2.31, "F6–P7": 1.6, "P7–F8": 1.61, "P7–F9": 1.61, "Mo1–P11": 2.28, "F10–P11": 1.75, "P11–F12": 1.75, "P11–F13": 1.6, "Mo1–N14": 2.36}, "bader_charge_e": -0.84, "bader_charges_e": {"Mo1": 0.56, "F2": -0.81, "P3": 2.04, "F4": -0.79, "F5": -0.82, "F6": -0.79, "P7": 2.04, "F8": -0.81, "F9": -0.82, "F10": -0.78, "P11": 1.61, "F12": -0.78, "F13": -0.78, "N14": -1.07}, "work_function_eV": {"clean": 4.16, "with_it": 4.8}, "d_band_centre_of_the_bonded_atoms_when_clean_eV": -0.33, "largest_move_of_a_slab_atom_Å": 0.19, "wavenumbers_cm-1": "33 40 42 43 50 53 75 83 109 110 115 122 137 150 176 183 192 210 218 222 245 260 278 292 299 312 320 342 359 367 385 435 441 476 482 513 525 634 712 719 734 737 746 757 807 1203 1571 1602 3278 3365 3407", "poses_and_their_eV_above_it_on_the_structures_mesh": [["Mo to 4 Mo; F to 1 Mo (×2); P to 1 Mo", 0.0], ["Mo to 3 Mo and 1 N; F to 1 Mo; P to 1 Mo", 0.19]], "structure_Å": "Mo1 0.00 0.00 1.80; F2 -1.29 -2.75 3.33; P3 0.08 -1.94 3.05; F4 0.56 -1.96 4.58; F5 0.98 -3.22 2.65; F6 0.55 1.96 4.58; P7 0.08 1.94 3.05; F8 -1.29 2.75 3.32; F9 0.99 3.22 2.65; F10 3.43 1.26 1.91; P11 2.25 0.00 2.18; F12 3.42 -1.26 1.91; F13 2.72 0.00 3.71; N14 -2.24 0.00 2.55; H15 -2.80 -0.83 2.31; H16 -2.79 0.84 2.31; H17 -2.16 0.00 3.57; Mo(s) 1.64 0.00 -0.44; Mo(s) -2.51 0.00 -0.32; Mo(s) -0.47 -2.06 -0.21; Mo(s) -0.47 2.06 -0.21; Mo(s) 3.82 2.05 -0.24; Mo(s) 3.82 -2.05 -0.24"}, "doubts": ["Some of these results are doubtful; see the notes after them."], "notes_on_the_results": {"doubts": ["In DFT 3 of its 5 starts didn't stay whole, and the lowest of those became Mo(NH3)(PF2)(PF)(PF3)* + 3 F*, so this minimum may be a high and short-lived one, whose energy is no guide to how strongly the face binds it."]}, "run_times": ["a search for a fragment's poses with the learned potential PET-MAD (179 atoms): 3,857 s on 16 vCPUs (Intel Xeon).", "relaxations with a learned potential, and not DFT (179 atoms): 51 s on one shared H100.", "rev-vdW-DF2 relaxation of a slab, 6 runs (162 to 179 atoms): 386 to 3,135 s each on 16 vCPUs (AMD EPYC, Intel Xeon).", "rev-vdW-DF2 single point on a slab, with a search for lower electronic states, 3 runs (162 to 179 atoms): 73 to 807 s each on 16 vCPUs (AMD EPYC, Intel Xeon).", "r²SCAN+rVV10 single point on a slab, with a search for lower electronic states, 2 runs (162 to 179 atoms): 229 to 602 s each on 16 vCPUs (AMD EPYC, Intel Xeon).", "optB88-vdW single point on a slab, with a search for lower electronic states, 2 runs (162 to 179 atoms): 88 to 207 s each on 16 vCPUs (Intel Xeon).", "RPBE single point on a slab, with a search for lower electronic states, 2 runs (162 to 179 atoms): 68 to 152 s each on 16 vCPUs (AMD EPYC, Intel Xeon).", "rev-vdW-DF2 force constants of an adsorbate by finite differences in the DFT code, 3 runs (179 atoms): 1,965 to 4,439 s each on 16 vCPUs (AMD EPYC, Intel Xeon)."]}